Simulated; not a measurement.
{"formula": "C12H11Br4NO2", "space_group": "P2_1", "property": "relaxed structure and formation energy", "method": {"name": "r²SCAN+rVV10", "program": "dft", "known_error": "On molecular and organic crystals with hydrogen in our tests, none with a Hubbard U, it put 14 formation energies 0.1 eV per atom below their measured enthalpies, and made volumes 5% too small, on average. Its competing phases and elements may have used any of our builds. Put on one zero, their energies agreed within 0.13 meV per atom in nine of ten, but about one magnetic run in fifty ended in another state."}, "notes": ["The hull is built from a list of measured and predicted phases of these elements, in the same method. Most of those were relaxed by a learned potential and then loosely by DFT, which in a few left the potential's cell as it was.", "The formation energy leaves out zero-point energy, which matters with so much hydrogen.", "The cohesive energy is relative to free atoms, and not to free molecules.", "An organic compound can lie far above the hull and still keep, since its bonds change only over high barriers.", "The groups are judged by their atoms' distances, and leave out bonds to metals.", "A label such as C1 counts that element's sites, in the structure's order.", "The formation energy is relative to graphite, H₂ molecules, O₂ molecules, N₂ molecules and solid Br₂.", "Our list of phases has no other structure of this formula, so none was compared.", "In a crystal of molecules, the gap in r²SCAN+rVV10 was typically 35 to 45% narrower than by G₀W₀ in our tests."], "structure": {"cell": {"a": 6.164, "b": 13.247, "c": 9.092, "beta": 106.71}, "sites": [["C", "2a", 0.006, 0, 0.2611], ["C", "2a", 0.1134, 0.3876, 0.3556], ["C", "2a", 0.1967, 0.0581, 0.2246], ["C", "2a", 0.205, 0.2053, 0.359], ["C", "2a", 0.2494, 0.0206, 0.0825], ["C", "2a", 0.2845, 0.3143, 0.3543], ["C", "2a", 0.3202, 0.7733, 0.4581], ["C", "2a", 0.3751, 0.1276, 0.4586], ["C", "2a", 0.3676, 0.7325, 0.3167], ["C", "2a", 0.3928, 0.6645, 0.4513], ["C", "2a", 0.4632, 0.3469, 0.2774], ["C", "2a", 0.4763, 0.8489, 0.5527], ["H", "2a", 0.0216, 0.5237, 0.6308], ["H", "2a", 0.0456, 0.9196, 0.2685], ["H", "2a", 0.0569, 0.2088, 0.4024], ["H", "2a", 0.0962, 0.0164, -0.0139], ["H", "2a", 0.1507, 0.5109, 0.831], ["H", "2a", 0.1429, 0.7864, 0.4489], ["H", "2a", 0.2621, 0.6074, 0.4385], ["H", "2a", 0.2953, 0.0927, 0.5395], ["H", "2a", 0.3224, 0.9451, 0.1036], ["H", "2a", 0.3701, 0.0709, 0.0533], ["H", "2a", 0.4687, 0.9228, 0.4996], ["O", "2a", 0.1427, 0.1637, 0.2093], ["O", "2a", 0.4004, 0.055, 0.3496], ["N", "2a", 0.0192, 0.9468, 0.6338], ["Br", "2a", 0.1197, 0.714, 0.1338], ["Br", "2a", 0.3619, 0.2737, 0.7341], ["Br", "2a", 0.3926, 0.7518, 0.8218], ["Br", "2a", 0.411, 0.4741, 0.171]], "relaxed_in": "r²SCAN+rVV10", "before_relaxation": {"source": "a measured one from the Crystallography Open Database", "space_group": "P2_1", "cell": {"a": 6.322, "b": 13.476, "c": 9.115, "beta": 106.54}, "sites": [["C", "2a", 0.009, 0, 0.265], ["C", "2a", 0.112, 0.3829, 0.353], ["C", "2a", 0.191, 0.0555, 0.226], ["C", "2a", 0.204, 0.2018, 0.3606], ["C", "2a", 0.246, 0.0201, 0.085], ["C", "2a", 0.282, 0.3093, 0.355], ["C", "2a", 0.335, 0.7679, 0.456], ["C", "2a", 0.365, 0.1249, 0.461], ["C", "2a", 0.376, 0.7283, 0.3138], ["C", "2a", 0.406, 0.661, 0.448], ["C", "2a", 0.459, 0.3391, 0.282], ["C", "2a", 0.486, 0.8427, 0.552], ["H", "2a", 0.016, 0.5277, 0.6456], ["H", "2a", 0.0487, 0.9322, 0.2825], ["H", "2a", 0.075, 0.2036, 0.3949], ["H", "2a", 0.1135, 0.0102, 0.0049], ["H", "2a", 0.1226, 0.505, 0.8177], ["H", "2a", 0.1834, 0.7764, 0.4507], ["H", "2a", 0.2917, 0.6135, 0.4379], ["H", "2a", 0.2955, 0.0949, 0.5296], ["H", "2a", 0.3248, 0.9594, 0.1064], ["H", "2a", 0.3341, 0.0685, 0.0542], ["H", "2a", 0.4776, 0.9073, 0.5088], ["O", "2a", 0.143, 0.1594, 0.2106], ["O", "2a", 0.389, 0.053, 0.3539], ["N", "2a", 0.015, 0.9394, 0.639], ["Br", "2a", 0.1361, 0.7085, 0.1358], ["Br", "2a", 0.362, 0.2704, 0.7381], ["Br", "2a", 0.3991, 0.746, 0.817], ["Br", "2a", 0.4132, 0.4639, 0.1721]]}}, "values": {"formation_energy_eV_per_atom": -0.036, "energy_above_hull_meV_per_atom": 377, "cohesive_energy_eV_per_atom": 4.52, "band_gap_eV": 3.92, "gap_is_direct": false, "least_direct_gap_eV": 3.95, "density_g_per_cm3": 2.43, "volume_Å3_per_atom": 11.85, "magnetic_order": "none", "covalent_groups_of_non_metals_per_formula_unit": {"C12H11Br4NO2": 1}, "dimensions_of_bonding": 0, "is_polar": true, "nearest_neighbours_Å": {"C–H": 1.09, "C–N": 1.16, "C–O": 1.42, "C–C": 1.44, "C–Br": 1.91}, "neighbours": {"C1 and C5": "3 H at 1.09 Å and 1 C at 1.50 to 1.52 Å", "C2": "1 N at 1.16 Å and 1 C at 1.44 Å (N–C–C 176°)", "C3": "2 O at 1.43 and 1.44 Å and 2 C at 1.50 and 1.52 Å", "C4 and C8": "1 H at 1.10 Å, 1 O at 1.42 Å and 2 C at 1.51 to 1.56 Å", "C6": "4 C (1 at 1.44, 2 at 1.53 and 1 at 1.54 Å)", "C7, C10 and C12": "1 H at 1.09 Å and 3 C at 1.48 to 1.54 Å", "C9 and C11": "2 C at 1.48 to 1.53 Å (61 to 62° apart) and 2 Br at 1.91 to 1.93 Å", "H1, H2, H3, H4, H5, H6, H7, H8, H9, H10 and H11": "1 C at 1.09 to 1.10 Å", "O1 and O2": "2 C at 1.42 to 1.44 Å (107° apart)", "N": "1 C at 1.16 Å", "Br1, Br2, Br3 and Br4": "1 C at 1.91 to 1.93 Å"}, "lowest_mixture_of_other_formulas": [{"formula": "C", "share_of_atoms": 0.4}, {"formula": "(H3O)Br", "space_group": "R3m", "share_of_atoms": 0.333, "formation_energy_eV_per_atom": -0.827, "structure_is_from": "the Materials Project"}, {"formula": "NH4Br", "space_group": "P-43m", "share_of_atoms": 0.2, "formation_energy_eV_per_atom": -0.6, "structure_is_from": "the Materials Project"}, {"formula": "HBr", "space_group": "Cmc2_1", "share_of_atoms": 0.067, "formation_energy_eV_per_atom": -0.264, "structure_is_from": "the Materials Project"}], "energy_above_that_mixture_meV_per_atom": 377}, "measured": ["Measured at 213 K: a = 6.322 Å, b = 13.476 Å, c = 9.115 Å and β = 106.54° (Banwell et al., Acta Crystallographica C, 1996; COD 2005185). The relaxed volume is 4.5% smaller. In the measured cell, the relaxed fractional coordinates put every atom but H within 0.11 Å of its measured place, and every H within 0.27 Å. A measured place of H is often rough, above all where it was found with X-rays, which hardly see H and put it too near the atom that it is bonded to. One C atom's nearest N in the measured crystal lies at 1.12 Å, and in the relaxed one those two lie 1.16 Å apart. Either the calculation or the measurement may be at fault, since published coordinates are often much less sure than the cell."], "notes_on_the_results": {"notes": ["DFT reaches this structure both by itself and after a learned potential has taken the relaxation's first steps. No distortion of lower symmetry was looked for, except any that an order of spins or orbitals brings, so the crystal may be unstable against one.", "The strongest bonds, judged by their lengths, form separate C₁₂H₁₁O₂NBr₄ groups, and the shortest contact between those is H–O at 2.18 Å. Between atoms other than H it is O–Br at 3.14 Å.", "No moments survive from a start with parallel spins.", "The band gap is indirect, from a point near k = (0.41, 0, −0.64) to the zone-boundary point k = (0.5, 0, 0). At their nearest, the two edges' k-points lie 0.25 Å⁻¹ apart. The least direct gap lies at a point near k = (0.48, 0, −0.1). Here k is in the reciprocal axes of the conventional cell."]}, "run_times": {"relaxation_and_ground_state": ["The learned potential PET-MAD, first guess at the structure, which DFT may not use (60 atoms): 55 s on 4 vCPUs (AMD EPYC).", "r²SCAN+rVV10 single point, 2 runs (60 atoms, 12 k-points, spin-polarised): 20 to 30 s each on 16 vCPUs (Intel Xeon).", "r²SCAN+rVV10 relaxation, 3 runs (60 atoms): from 22 s (60 k-points, 2 steps) to 62 s (12 k-points, 9 steps) on 16 vCPUs, summing to 2.4 min.", "r²SCAN+rVV10 single point with band energies, 2 runs (60 atoms, 12 k-points): 34 s (bands at 51 k-points) and 79 s (bands at 69 k-points) on 16 vCPUs.", "Together these used 85 vCPU-minutes."]}}